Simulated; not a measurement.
{"material": "amorphous SiO₂/largely crystalline HfO₂ with an oxide layer of 50% Ge and 50% Mo", "family": "dipole layers between amorphous silica and largely crystalline hafnia", "design": {"dopant": "Mo", "codopant": "Ge", "share": 50}, "added_cations_1e14_per_cm2": {"Ge": 3.63, "Mo": 3.63}, "method": "Learned potentials made this structure. NEP89 quenched the two films, and PET-MAD relaxed them, and then, with every mass set to 25 u, melted the middle of the stack at 5000 K, held it at 3200 K for 4.5 ps, cooled it to 1400 K in 9 ps and then to 100 K, and relaxed it. r²SCAN at 500 eV (PAW, Γ point, dipole correction) then relaxed it for up to 12 steps, towards 0.12 eV/Å. Atoms tagged 0 stayed where the potentials put them, and those tagged 2 moved as one body. The undoped stacks' and crystalline oxides' values were calculated beforehand in the DFT code, with the same PAW files. A threshold shift is the vacuum step of a blank, which is the same stack with a layer of HfO₂, less this stack's.", "check_against_measurements": "This method missed its check: for six elements, differences between mean shifts were 0.32 V off, where 0.25 was allowed and predicting no change gives 0.44. That supports a large change's direction, and not its size. The other quantities are unchecked. No measured shift was compared for Ge. No measured shift was compared for Mo.", "limits": "There is no silicon channel, gate metal or fixed charge, and the layer was put at the interface by hand. The potentials have no explicit long-range electrostatics. PET-MAD's energies favour large dipoles more than r²SCAN's do, so it probably exaggerates differences between layers. The slab's free faces can set its gap. The melt's height is fixed by an assumed volume for each oxide, which the added thickness mostly repeats.", "note": "This is one small glass. Its step scatters from glass to glass by 0.6 to 1.2 V, depending on the layer, so only the mean of many is a prediction. A state's shares are as the DFT code divides it among the atoms, and another division would give other shares.", "zero_of_the_shifts": "The blank only adds HfO₂ to HfO₂, which should shift nothing, yet its vacuum step lies 0.26 ± 0.05 V from that of the stack with no layer, for an unknown cause. So the zero of these shifts is unsure by about that much, and those from the blank were mostly more negative than the measured ones.", "threshold_shift_of_all_cells_V": {"mean": -0.362, "standard_error": 0.067, "cells": 127, "mean_from_the_stack_with_no_layer": -0.097}, "r2SCAN": {"vacuum_step_hafnia_less_silica_eV": -0.66, "slab_gap_eV": 2.92, "highest_filled_state_shares": {"Si": 0.0, "O": 0.95, "Hf": 0.05, "Ge": 0.0, "Mo": 0.0}, "lowest_empty_state_shares": {"Si": 0.01, "O": 0.41, "Hf": 0.02, "Ge": 0.02, "Mo": 0.54}, "threshold_shift_V": -0.606, "largest_force_left_eV_per_angstrom": 0.111, "dopants": {"Ge": {"effective_coordination_number": 3.95, "oxygen_bond_angstrom": 1.747, "share_of_its_oxygens_on_Si": 0.14, "share_of_its_oxygens_on_Hf": 0.57}, "Mo": {"effective_coordination_number": 3.77, "oxygen_bond_angstrom": 1.763, "share_of_its_oxygens_on_Si": 0.12, "share_of_its_oxygens_on_Hf": 0.44}}, "Si_O_Si_bridges": 45, "oxygens_on_one_Si": 6, "O_O_bonds": 0}, "structure_from_the_learned_potentials": {"cell_angstrom": [10.5, 10.5, 30.0], "elements": "Si O Si O O O O O O Si O O Si O O O Si O O O Si O O O Si O O O O O Si O Si Si Si Si Si Si O O O O O Si Si O O O Si O O Si O Si Si O O Si O Si O O O O Si O O O O O Si O O O O Hf O O O O Hf O O Hf O Hf Hf O O O O O Hf O Hf O Hf O Hf Hf Hf O Hf O Hf O Hf O Hf O O Hf O O Hf O Hf O O O O O O Hf Hf Hf Hf O O O O Hf O O O O O O O O O Hf O O O O O O O O Ge O O Mo O Ge Ge Mo O O O O O O O O O O O Ge Mo Mo", "tags": "1101011001111011100000001111101011110001110010010010100110011011100100011222211212221212111121121112121222112221121122111211122112222222111122121111111111111111111111111111", "positions_angstrom": [[10.368, 6.068, 10.263], [3.535, 9.652, 12.351], [9.562, 9.841, 6.46], [0.115, 7.349, 11.237], [8.583, 8.67, 5.852], [1.359, 5.536, 10.049], [1.988, 1.215, 11.73], [3.155, 3.699, 8.016], [9.185, 4.072, 5.756], [2.628, 6.406, 10.637], [2.718, 7.887, 10.031], [3.279, 10.45, 9.879], [8.211, 7.422, 9.304], [2.905, 9.26, 7.748], [0.781, 9.509, 9.767], [7.234, 5.382, 12.368], [2.36, 9.265, 9.301], [1.441, 1.63, 7.451], [7.373, 2.01, 5.935], [2.531, 6.176, 7.465], [7.741, 3.559, 6.387], [5.068, 5.57, 7.745], [2.299, 7.861, 5.525], [6.284, 1.317, 8.207], [3.37, 0.425, 11.403], [1.168, 2.765, 9.697], [8.696, 8.712, 10.212], [4.827, 6.156, 13.393], [7.402, 3.445, 10.419], [8.574, 0.166, 7.477], [4.071, 9.403, 13.844], [7.752, 3.458, 8.042], [3.266, 6.497, 13.715], [6.662, 2.765, 9.066], [7.793, 4.954, 10.904], [4.613, 2.986, 11.159], [7.122, 0.737, 6.95], [2.515, 6.272, 5.848], [0.587, 4.054, 7.471], [10.203, 9.633, 12.27], [2.582, 6.114, 19.034], [3.809, 5.629, 9.859], [2.121, 0.061, 5.547], [1.067, 1.28, 5.882], [5.896, 4.999, 13.18], [4.037, 5.784, 5.371], [10.129, 0.573, 5.548], [9.623, 6.656, 8.927], [3.575, 5.255, 8.3], [0.416, 9.106, 6.972], [4.632, 1.413, 11.561], [7.108, 8.424, 6.551], [9.419, 4.969, 10.954], [5.492, 5.781, 6.185], [1.964, 9.177, 6.422], [5.701, 9.429, 13.839], [3.395, 8.015, 14.314], [1.657, 3.068, 8.187], [7.347, 8.009, 8.111], [1.707, 2.728, 11.206], [7.332, 6.24, 9.993], [6.373, 9.893, 6.392], [2.609, 6.433, 12.231], [3.093, 3.523, 11.232], [10.209, 8.864, 10.821], [0.985, 2.749, 5.173], [1.237, 5.369, 5.3], [5.165, 3.094, 9.631], [6.233, 7.219, 5.919], [6.572, 4.59, 5.859], [0.334, 4.105, 5.87], [3.512, 10.432, 14.939], [8.049, 9.626, 19.927], [2.353, 8.13, 23.006], [0.59, 3.197, 24.821], [4.102, 7.016, 23.293], [5.847, 5.61, 22.807], [0.499, 1.63, 21.228], [7.96, 4.313, 20.957], [7.606, 0.39, 24.758], [4.544, 2.566, 19.51], [4.098, 3.201, 24.82], [0.596, 0.388, 24.764], [4.095, 1.766, 23.295], [9.085, 7.056, 19.048], [0.602, 7.014, 23.3], [7.226, 7.775, 19.045], [7.594, 3.199, 24.817], [4.105, 6.7, 21.11], [0.387, 4.249, 20.82], [7.62, 1.594, 21.17], [8.643, 3.447, 13.934], [9.344, 4.349, 24.395], [5.902, 0.964, 18.96], [5.794, 5.356, 20.71], [2.34, 0.353, 22.81], [9.318, 2.848, 20.596], [5.593, 8.876, 19.969], [9.379, 5.86, 20.635], [2.344, 4.348, 24.395], [2.148, 0.483, 20.688], [5.846, 2.881, 23.0], [2.414, 9.694, 16.392], [4.094, 5.64, 24.761], [0.592, 1.763, 23.292], [4.108, 8.449, 24.821], [6.249, 0.091, 20.772], [9.507, 9.75, 17.414], [5.847, 4.35, 24.389], [7.601, 8.449, 24.819], [5.852, 8.133, 22.998], [5.943, 4.737, 17.303], [0.582, 9.997, 19.648], [9.345, 5.609, 22.814], [3.764, 7.886, 19.228], [2.85, 9.19, 20.287], [9.355, 9.602, 24.39], [9.355, 8.131, 23.006], [6.762, 8.931, 17.492], [4.039, 9.727, 17.783], [1.734, 0.959, 16.971], [0.606, 8.446, 24.827], [2.568, 7.883, 17.291], [2.331, 5.854, 16.838], [2.154, 5.297, 20.773], [7.597, 1.765, 23.289], [5.854, 9.598, 24.39], [7.432, 6.833, 21.065], [0.668, 6.755, 21.193], [5.849, 0.356, 22.807], [7.593, 5.642, 24.767], [7.602, 7.016, 23.294], [4.098, 0.39, 24.763], [2.343, 2.877, 23.009], [9.35, 0.356, 22.803], [2.338, 5.605, 22.811], [4.126, 2.758, 17.542], [2.499, 2.01, 19.339], [7.026, 3.118, 16.652], [6.003, 3.935, 19.165], [0.596, 5.638, 24.772], [2.353, 9.599, 24.395], [9.405, 4.435, 18.917], [9.344, 2.884, 23.001], [3.989, 4.109, 20.739], [5.969, 0.658, 16.178], [4.268, 1.186, 21.068], [5.651, 6.457, 18.955], [9.48, 4.111, 16.198], [10.336, 1.108, 14.1], [7.22, 3.063, 14.955], [9.013, 1.576, 11.763], [9.304, 1.629, 18.916], [9.496, 10.354, 18.987], [0.229, 6.358, 16.933], [6.645, 0.111, 14.689], [2.368, 2.453, 17.565], [9.79, 2.35, 13.036], [5.335, 3.757, 12.342], [0.775, 9.254, 15.132], [6.232, 4.506, 14.693], [1.62, 3.964, 17.294], [4.281, 5.512, 16.759], [2.409, 5.726, 14.804], [6.761, 1.684, 13.951], [8.286, 9.985, 14.736], [7.576, 5.986, 17.154], [0.694, 3.339, 12.315], [9.433, 7.661, 13.994], [5.679, 10.27, 17.628], [9.342, 5.337, 17.336], [9.851, 9.275, 14.073]]}, "structure_after_r2SCAN": {"cell_angstrom": [10.5, 10.5, 30.0], "elements": "Si O Si O O O O O O Si O O Si O O O Si O O O Si O O O Si O O O O O Si O Si Si Si Si Si Si O O O O O Si Si O O O Si O O Si O Si Si O O Si O Si O O O O Si O O O O O Si O O O O Hf O O O O Hf O O Hf O Hf Hf O O O O O Hf O Hf O Hf O Hf Hf Hf O Hf O Hf O Hf O Hf O O Hf O O Hf O Hf O O O O O O Hf Hf Hf Hf O O O O Hf O O O O O O O O O Hf O O O O O O O O Ge O O Mo O Ge Ge Mo O O O O O O O O O O O Ge Mo Mo", "tags": "1101011001111011100000001111101011110001110010010010100110011011100100011222211212221212111121121112121222112221121122111211122112222222111122121111111111111111111111111111", "positions_angstrom": [[10.417, 6.012, 10.204], [3.653, 9.642, 12.475], [9.562, 9.841, 6.46], [0.165, 7.277, 11.192], [8.583, 8.67, 5.852], [1.416, 5.479, 10.041], [2.078, 1.136, 11.712], [3.155, 3.699, 8.016], [9.185, 4.072, 5.756], [2.675, 6.341, 10.68], [2.74, 7.822, 10.063], [3.378, 10.314, 9.933], [8.24, 7.39, 9.285], [2.905, 9.26, 7.748], [0.828, 9.462, 9.757], [7.341, 5.274, 12.353], [2.405, 9.198, 9.319], [1.441, 1.63, 7.451], [7.373, 2.01, 5.935], [2.531, 6.176, 7.465], [7.741, 3.559, 6.387], [5.068, 5.57, 7.745], [2.299, 7.861, 5.525], [6.284, 1.317, 8.207], [3.471, 0.342, 11.439], [1.214, 2.733, 9.706], [8.748, 8.66, 10.21], [4.966, 6.011, 13.407], [7.462, 3.363, 10.411], [8.574, 0.166, 7.477], [4.284, 9.283, 13.912], [7.752, 3.458, 8.042], [3.417, 6.359, 13.758], [6.683, 2.744, 9.063], [7.865, 4.88, 10.874], [4.669, 2.923, 11.146], [7.122, 0.737, 6.95], [2.515, 6.272, 5.848], [0.587, 4.054, 7.471], [10.337, 9.528, 12.281], [2.911, 5.643, 19.153], [3.848, 5.592, 9.862], [2.121, 0.061, 5.547], [1.067, 1.28, 5.882], [6.027, 4.847, 13.188], [4.037, 5.784, 5.371], [10.129, 0.573, 5.548], [9.656, 6.628, 8.884], [3.575, 5.255, 8.3], [0.416, 9.106, 6.972], [4.72, 1.348, 11.517], [7.108, 8.424, 6.551], [9.487, 4.888, 10.873], [5.492, 5.781, 6.185], [1.964, 9.177, 6.422], [5.914, 9.258, 13.822], [3.577, 7.886, 14.346], [1.657, 3.068, 8.187], [7.347, 8.009, 8.111], [1.776, 2.652, 11.208], [7.391, 6.176, 9.972], [6.373, 9.893, 6.392], [2.711, 6.342, 12.279], [3.153, 3.462, 11.253], [10.265, 8.802, 10.816], [0.985, 2.749, 5.173], [1.237, 5.369, 5.3], [5.196, 3.1, 9.62], [6.233, 7.219, 5.919], [6.572, 4.59, 5.859], [0.334, 4.105, 5.87], [3.839, 10.224, 15.125], [8.406, 9.1, 20.004], [2.698, 7.55, 23.154], [0.935, 2.617, 24.97], [4.447, 6.437, 23.441], [6.192, 5.03, 22.956], [0.838, 1.06, 21.367], [8.344, 3.756, 21.113], [7.951, -0.19, 24.906], [4.896, 2.068, 19.692], [4.443, 2.621, 24.968], [0.941, -0.192, 24.912], [4.44, 1.186, 23.443], [9.442, 6.559, 19.201], [0.947, 6.434, 23.448], [7.562, 7.236, 19.138], [7.939, 2.62, 24.966], [4.425, 6.177, 21.26], [0.755, 3.703, 20.94], [7.965, 1.025, 21.315], [8.78, 3.332, 13.964], [9.689, 3.77, 24.543], [6.219, 0.449, 19.1], [6.105, 4.862, 20.871], [2.685, -0.227, 22.958], [9.67, 2.308, 20.754], [5.934, 8.349, 20.082], [9.725, 5.33, 20.775], [2.689, 3.769, 24.543], [2.488, -0.03, 20.815], [6.191, 2.301, 23.148], [2.73, 9.315, 16.493], [4.439, 5.061, 24.909], [0.937, 1.183, 23.441], [4.453, 7.869, 24.97], [6.59, -0.448, 20.906], [9.809, 9.314, 17.462], [6.192, 3.771, 24.537], [7.946, 7.87, 24.967], [6.197, 7.553, 23.146], [6.111, 4.326, 17.532], [0.962, 9.543, 19.65], [9.69, 5.03, 22.962], [4.088, 7.398, 19.345], [3.186, 8.675, 20.435], [9.7, 9.022, 24.539], [9.7, 7.551, 23.154], [7.071, 8.423, 17.612], [4.375, 9.257, 17.862], [2.097, 0.568, 17.125], [0.952, 7.866, 24.975], [2.791, 7.49, 17.411], [2.589, 5.487, 16.942], [2.495, 4.788, 20.906], [7.942, 1.186, 23.437], [6.2, 9.019, 24.538], [7.758, 6.278, 21.178], [1.013, 6.208, 21.338], [6.194, -0.223, 22.956], [7.938, 5.062, 24.915], [7.947, 6.436, 23.442], [4.443, -0.19, 24.911], [2.688, 2.298, 23.158], [9.695, -0.224, 22.951], [2.683, 5.025, 22.96], [4.474, 2.441, 17.742], [2.862, 1.532, 19.477], [7.186, 2.854, 16.654], [6.348, 3.444, 19.364], [0.941, 5.058, 24.92], [2.698, 9.019, 24.543], [9.762, 3.962, 19.044], [9.689, 2.304, 23.149], [4.316, 3.593, 20.913], [6.367, 0.244, 16.337], [4.612, 0.658, 21.218], [5.913, 5.955, 19.106], [9.68, 3.698, 16.331], [10.43, 0.945, 14.106], [7.377, 2.872, 14.965], [9.107, 1.448, 11.771], [9.609, 1.129, 19.048], [9.835, 9.859, 19.057], [0.477, 5.931, 17.052], [6.917, -0.173, 14.763], [2.718, 2.066, 17.726], [9.886, 2.2, 13.056], [5.435, 3.641, 12.324], [1.075, 9.147, 15.141], [6.367, 4.272, 14.656], [1.953, 3.551, 17.375], [4.544, 5.188, 16.849], [2.623, 5.575, 14.886], [7.032, 1.41, 14.041], [8.521, 9.612, 14.762], [7.824, 5.56, 17.415], [0.759, 3.228, 12.327], [9.906, 7.432, 13.953], [6.024, 9.79, 17.736], [9.608, 4.905, 17.498], [10.146, 9.076, 14.096]]}, "run_times": ["melt and quench of 2 cells with the learned potential PET-MAD, 64 runs (172 atoms): 2,213 to 8,244 s each on 4 vCPUs (AMD EPYC, Intel Xeon).", "r²SCAN relaxation, 128 runs (172 atoms): 115 to 1,035 s each on 16 vCPUs (AMD EPYC, Intel Xeon).", "HSE06 single point, 4 runs (172 atoms): 483 to 725 s each on 16 vCPUs (AMD EPYC, Intel Xeon)."]}